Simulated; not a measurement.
{"formula": "Ba2ZnWO6", "space_group": "Fm-3m", "property": "an insulator's gap by self-consistent GW, the same whatever the starting functional", "method": {"name": "QSGW, starting from the crystal as relaxed in r²SCAN", "program": "VASP 6.6.1; our DFT code", "as_run": ["QSGW, by VASP on top of our DFT code's G₀W₀, on the structure that r²SCAN relaxed in our DFT code, without spin–orbit coupling or phonons. Starting from HSE06, the levels and orbitals are iterated in both G and the screening."], "by_quantity": ["band gap, least direct gap: QSGW"], "in_general": "Quasiparticle self-consistent GW iterates the levels and orbitals until they reproduce themselves, so it doesn't depend on the starting functional. Its screening lacks the attraction between electrons and holes and is too weak, so its gaps were 0.55 eV wider than measured ones on average over 154 crystals (Großmann and colleagues, 2025). Spin–orbit coupling and phonons, which both narrow gaps, are left out. Our DFT code calculates the first step and VASP the further cycles. Our own scripts extrapolate the first step in plane waves and k-points, add the cycles' change, corrected for their coarse mesh, and interpolate onto denser bands."}, "notes": ["QSGW, by VASP on top of our DFT code's G₀W₀, on the structure that r²SCAN relaxed in our DFT code, without spin–orbit coupling or phonons. Starting from HSE06, the levels and orbitals are iterated in both G and the screening.", "Spin–orbit coupling on W can narrow the gap by tenths of an eV or more where its p or d states form a band edge, above all a degenerate one."], "structure": {"cell": {"a": 8.126}, "sites": [["Ba", "8c", 0.25, 0.25, 0.25], ["Zn", "4a", 0, 0, 0], ["W", "4b", 0.5, 0.5, 0.5], ["O", "24e", 0.2627, 0, 0]], "relaxed_in": "r²SCAN", "starting_structure": "a calculated one from the Materials Project"}, "values": {"band_gap_by_QSGW_in_eV": 5.83, "least_direct_gap_by_QSGW_in_eV": 5.88}, "notes_on_the_results": {"notes": ["Band gap by QSGW: 5.83 eV, indirect, from Γ to X. The least direct gap is 5.88 eV, at X. Other k-points, in another valley or along a flat band, lie so near an edge in energy that whether the gap is direct is too close to tell. In r²SCAN the valence-band top lies elsewhere, at a point near k = (0.44, 0.44, 0.05). Here k is in the reciprocal axes of the conventional cell.", "Between the two edge states HSE06 gives a gap of 4.51 eV, one step of GW from it gives 5.12 and QSGW gives 5.83."], "on_the_method": {"caveats": ["The numerical error is about ±0.10 eV, its largest part from the cycles' basis."], "uncertainty_of_the_calculation": {"band gap": "0.1 eV"}}}, "run_times": {"this_calculation": ["Our DFT code, G₀W₀@HSE06 quasiparticle energies with their ground state, 2 runs (10 atoms, 346 bands, 100 eV screening cutoff): 97 s (16 k-points) and 7.6 min (4×4×4 k-mesh) on 4 vCPUs.", "Our DFT code, G₀W₀@r²SCAN quasiparticle energies with their ground state, 3 runs (10 atoms, 4 k-points): from 21 s (346 bands, 100 eV screening cutoff) to 4.8 min (1,329 bands, 260 eV screening cutoff) on 4 vCPUs (Intel Xeon), summing to 6.7 min.", "Our DFT code, G₀W₀@r²SCAN quasiparticle energies with their ground state (10 atoms, 4 k-points, 2,489 bands, 400 eV screening cutoff): 4.9 min on 16 vCPUs (Intel Xeon).", "Our DFT code, r²SCAN single point with band energies (10 atoms, 4×4×4 k-mesh, bands at 4 k-points): 4 s on 4 vCPUs (Intel Xeon)."]}}